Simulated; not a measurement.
{"series": "Responses to fields and strains: AlN with n Mg on cation sites and n Si on cation sites, in a cell of 48 formula units, as a film at +2% strain", "what_changes": "the number n", "about": "These values are gathered from the members' own records, and the series may have further members that aren't given here. A pair of members is compared in the methods that have both. The methods disagree on it if two put it in opposite orders, each by more than any stated margin, and it's otherwise too close to tell if one is within that margin. Signs are counted likewise. A percentage is null where the mean size is within the margin. Agreement between methods doesn't show that they're right.", "quantities": [{"quantity": "the wurtzite phase's static permittivity along c", "methods_and_checks": ["DFT, for one domain at 0 K, from structures that the learned potential PET-MAD proposed. Each functional has its own relaxations. Against measurements, the static permittivity of stress-free cells in r²SCAN+rVV10 had errors of −35 to +15% (9 values) in AlN and its alloys."], "members": [{"member": "n = 0 (Al48N48)", "r²SCAN+rVV10": 9.54, "r²SCAN": 9.54, "PBEsol": 10.27, "LDA": 9.99}, {"member": "n = 4 (Al40Mg4Si4N48)", "r²SCAN+rVV10": 9.71, "r²SCAN": 9.72, "PBEsol": 10.47, "LDA": 10.2}, {"member": "n = 8 (Al32Mg8Si8N48)", "r²SCAN+rVV10": 9.75, "r²SCAN": 9.77, "PBEsol": 10.51, "LDA": 10.23}], "agreement": {"margin": 0.05, "all methods": {"on_each_member's_sign": {"agree": 3, "disagree": 0}, "on_each_pair's_order": {"agree": 2, "disagree": 0, "too_close_to_tell": 1}}, "r²SCAN against r²SCAN+rVV10": {"on_each_member's_sign": {"agree": 3, "disagree": 0}, "on_each_pair's_order": {"agree": 2, "disagree": 0, "too_close_to_tell": 1}, "mean_difference": 0.01, "mean_absolute_difference_as_percent_of_the_mean_size": 0.1, "mean_absolute_difference_in_changes_between_members_as_percent_of_their_mean_size": 9.5}, "PBEsol against r²SCAN+rVV10": {"on_each_member's_sign": {"agree": 3, "disagree": 0}, "on_each_pair's_order": {"agree": 2, "disagree": 0, "too_close_to_tell": 1}, "mean_difference": 0.75, "mean_absolute_difference_as_percent_of_the_mean_size": 7.8, "mean_absolute_difference_in_changes_between_members_as_percent_of_their_mean_size": 14.3}, "LDA against r²SCAN+rVV10": {"on_each_member's_sign": {"agree": 3, "disagree": 0}, "on_each_pair's_order": {"agree": 2, "disagree": 0, "too_close_to_tell": 1}, "mean_difference": 0.473, "mean_absolute_difference_as_percent_of_the_mean_size": 4.9, "mean_absolute_difference_in_changes_between_members_as_percent_of_their_mean_size": 19.0}}}, {"quantity": "the wurtzite phase's e33, in C/m²", "methods_and_checks": ["DFT, for one domain at 0 K, from structures that the learned potential PET-MAD proposed. Each functional has its own relaxations. Against measurements, the constants e of stress-free cells in r²SCAN+rVV10 had errors of −13 to +24% (14 values) in AlN and its alloys."], "members": [{"member": "n = 0 (Al48N48)", "r²SCAN+rVV10": 1.9, "r²SCAN": 1.85, "PBEsol": 2.0, "LDA": 2.07}, {"member": "n = 4 (Al40Mg4Si4N48)", "r²SCAN+rVV10": 1.91, "r²SCAN": 1.84, "PBEsol": 2.01, "LDA": 2.08}, {"member": "n = 8 (Al32Mg8Si8N48)", "r²SCAN+rVV10": 1.86, "r²SCAN": 1.79, "PBEsol": 1.95, "LDA": 2.02}], "agreement": {"margin": 0.015, "all methods": {"on_each_member's_sign": {"agree": 3, "disagree": 0}, "on_each_pair's_order": {"agree": 2, "disagree": 0, "too_close_to_tell": 1}}, "r²SCAN against r²SCAN+rVV10": {"on_each_member's_sign": {"agree": 3, "disagree": 0}, "on_each_pair's_order": {"agree": 2, "disagree": 0, "too_close_to_tell": 1}, "mean_difference": -0.0633, "mean_absolute_difference_as_percent_of_the_mean_size": 3.4, "mean_absolute_difference_in_changes_between_members_as_percent_of_their_mean_size": 40.0}, "PBEsol against r²SCAN+rVV10": {"on_each_member's_sign": {"agree": 3, "disagree": 0}, "on_each_pair's_order": {"agree": 2, "disagree": 0, "too_close_to_tell": 1}, "mean_difference": 0.0967, "mean_absolute_difference_as_percent_of_the_mean_size": 5.1, "mean_absolute_difference_in_changes_between_members_as_percent_of_their_mean_size": 20.0}, "LDA against r²SCAN+rVV10": {"on_each_member's_sign": {"agree": 3, "disagree": 0}, "on_each_pair's_order": {"agree": 2, "disagree": 0, "too_close_to_tell": 1}, "mean_difference": 0.167, "mean_absolute_difference_as_percent_of_the_mean_size": 8.8, "mean_absolute_difference_in_changes_between_members_as_percent_of_their_mean_size": 20.0}}}, {"quantity": "the wurtzite phase's d33 with its plane clamped, in pm/V", "methods_and_checks": ["DFT, for one domain at 0 K, from structures that the learned potential PET-MAD proposed. Each functional has its own relaxations. Against measurements, the constants d of stress-free cells in r²SCAN+rVV10 had errors of −22 to +28% (9 values) in AlN and its alloys."], "members": [{"member": "n = 0 (Al48N48)", "r²SCAN+rVV10": 5.85, "r²SCAN": 5.7, "PBEsol": 6.8, "LDA": 6.71}, {"member": "n = 4 (Al40Mg4Si4N48)", "r²SCAN+rVV10": 6.26, "r²SCAN": 6.03, "PBEsol": 7.26, "LDA": 7.22}, {"member": "n = 8 (Al32Mg8Si8N48)", "r²SCAN+rVV10": 6.33, "r²SCAN": 6.11, "PBEsol": 7.3, "LDA": 7.26}], "agreement": {"margin": 0.05, "all methods": {"on_each_member's_sign": {"agree": 3, "disagree": 0}, "on_each_pair's_order": {"agree": 2, "disagree": 0, "too_close_to_tell": 1}}, "r²SCAN against r²SCAN+rVV10": {"on_each_member's_sign": {"agree": 3, "disagree": 0}, "on_each_pair's_order": {"agree": 3, "disagree": 0}, "mean_difference": -0.2, "mean_absolute_difference_as_percent_of_the_mean_size": 3.3, "mean_absolute_difference_in_changes_between_members_as_percent_of_their_mean_size": 16.7}, "PBEsol against r²SCAN+rVV10": {"on_each_member's_sign": {"agree": 3, "disagree": 0}, "on_each_pair's_order": {"agree": 2, "disagree": 0, "too_close_to_tell": 1}, "mean_difference": 0.973, "mean_absolute_difference_as_percent_of_the_mean_size": 15.8, "mean_absolute_difference_in_changes_between_members_as_percent_of_their_mean_size": 10.4}, "LDA against r²SCAN+rVV10": {"on_each_member's_sign": {"agree": 3, "disagree": 0}, "on_each_pair's_order": {"agree": 2, "disagree": 0, "too_close_to_tell": 1}, "mean_difference": 0.917, "mean_absolute_difference_as_percent_of_the_mean_size": 14.9, "mean_absolute_difference_in_changes_between_members_as_percent_of_their_mean_size": 20.8}}}, {"quantity": "the wurtzite phase's thickness coupling kt², in %", "methods_and_checks": ["DFT, for one domain at 0 K, from structures that the learned potential PET-MAD proposed. Each functional has its own relaxations. Against measurements, the coupling of stress-free cells in r²SCAN+rVV10 had errors of −4 to +94% (7 values) in AlN and its alloys."], "members": [{"member": "n = 0 (Al48N48)", "r²SCAN+rVV10": 11.6, "r²SCAN": 11.1, "PBEsol": 13.0, "LDA": 13.6}, {"member": "n = 4 (Al40Mg4Si4N48)", "r²SCAN+rVV10": 12.2, "r²SCAN": 11.4, "PBEsol": 13.6, "LDA": 14.3}, {"member": "n = 8 (Al32Mg8Si8N48)", "r²SCAN+rVV10": 12.0, "r²SCAN": 11.3, "PBEsol": 13.2, "LDA": 14.0}], "agreement": {"margin": 0.15, "all methods": {"on_each_member's_sign": {"agree": 3, "disagree": 0}, "on_each_pair's_order": {"agree": 2, "disagree": 0, "too_close_to_tell": 1}}, "r²SCAN against r²SCAN+rVV10": {"on_each_member's_sign": {"agree": 3, "disagree": 0}, "on_each_pair's_order": {"agree": 2, "disagree": 0, "too_close_to_tell": 1}, "mean_difference": -0.667, "mean_absolute_difference_as_percent_of_the_mean_size": 5.6, "mean_absolute_difference_in_changes_between_members_as_percent_of_their_mean_size": 50.0}, "PBEsol against r²SCAN+rVV10": {"on_each_member's_sign": {"agree": 3, "disagree": 0}, "on_each_pair's_order": {"agree": 3, "disagree": 0}, "mean_difference": 1.33, "mean_absolute_difference_as_percent_of_the_mean_size": 11.2, "mean_absolute_difference_in_changes_between_members_as_percent_of_their_mean_size": 33.3}, "LDA against r²SCAN+rVV10": {"on_each_member's_sign": {"agree": 3, "disagree": 0}, "on_each_pair's_order": {"agree": 3, "disagree": 0}, "mean_difference": 2.03, "mean_absolute_difference_as_percent_of_the_mean_size": 17.0, "mean_absolute_difference_in_changes_between_members_as_percent_of_their_mean_size": 16.7}}}, {"quantity": "the wurtzite phase's C33, in GPa", "methods_and_checks": ["DFT, for one domain at 0 K, from structures that the learned potential PET-MAD proposed. Each functional has its own relaxations. Against measurements, the stiffness of stress-free cells in r²SCAN+rVV10 had errors of −16 to +14% (19 values) in AlN and its alloys."], "members": [{"member": "n = 0 (Al48N48)", "r²SCAN+rVV10": 324.0, "r²SCAN": 325.0, "PBEsol": 295.0, "LDA": 308.0}, {"member": "n = 4 (Al40Mg4Si4N48)", "r²SCAN+rVV10": 305.0, "r²SCAN": 306.0, "PBEsol": 277.0, "LDA": 289.0}, {"member": "n = 8 (Al32Mg8Si8N48)", "r²SCAN+rVV10": 293.0, "r²SCAN": 294.0, "PBEsol": 267.0, "LDA": 279.0}], "agreement": {"margin": 1.5, "all methods": {"on_each_member's_sign": {"agree": 3, "disagree": 0}, "on_each_pair's_order": {"agree": 3, "disagree": 0}}, "r²SCAN against r²SCAN+rVV10": {"on_each_member's_sign": {"agree": 3, "disagree": 0}, "on_each_pair's_order": {"agree": 3, "disagree": 0}, "mean_difference": 1.0, "mean_absolute_difference_as_percent_of_the_mean_size": 0.3, "mean_absolute_difference_in_changes_between_members_as_percent_of_their_mean_size": 0.0}, "PBEsol against r²SCAN+rVV10": {"on_each_member's_sign": {"agree": 3, "disagree": 0}, "on_each_pair's_order": {"agree": 3, "disagree": 0}, "mean_difference": -27.7, "mean_absolute_difference_as_percent_of_the_mean_size": 9.0, "mean_absolute_difference_in_changes_between_members_as_percent_of_their_mean_size": 9.7}, "LDA against r²SCAN+rVV10": {"on_each_member's_sign": {"agree": 3, "disagree": 0}, "on_each_pair's_order": {"agree": 3, "disagree": 0}, "mean_difference": -15.3, "mean_absolute_difference_as_percent_of_the_mean_size": 5.0, "mean_absolute_difference_in_changes_between_members_as_percent_of_their_mean_size": 6.5}}}]}